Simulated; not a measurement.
{"formula": "Ca6AsN2I3", "space_group": "C2/m", "property": "spin–orbit splittings at the band edges", "method": {"name": "r²SCAN with spin–orbit coupling", "program": "dft", "known_error": "In our tests on 11 semiconductors with no atom heavier than tellurium, r²SCAN's split-off energies were typically 5% under the measured ones (in Carrier and Wei, arXiv:cond-mat/0403409), while its gaps are usually too narrow, and its spin splittings have had only one test against measurement (Sakano et al., arXiv:1205.3005)."}, "notes": ["The bands, and so the gap, were made self-consistent with spin–orbit coupling, with no atom moved.", "The crystal has an inversion, which with time reversal keeps every level twofold, so no band's spins are split.", "Coordinates of k are in the reciprocal axes of the conventional cell.", "The remaining notes are on the crystal's structure and ground state.", "The gap in r²SCAN+rVV10 is typically 20 to 30% too narrow, by our tests."], "values": {"r²SCAN_gap_without_the_coupling_eV": 2.34, "r²SCAN_gap_with_the_coupling_eV": 2.31, "valence_top_at": "zone-boundary point k = (0, 1, 0)", "conduction_bottom_at": "zone-boundary point k = (0.5, 0.5, −0.5)", "valence_spin_splitting_meV": 0, "valence_spin_splitting_coefficient_α_eV_Å": 0, "conduction_spin_splitting_meV": 0, "conduction_spin_splitting_coefficient_α_eV_Å": 0}, "structure": {"cell": {"a": 6.862, "b": 11.879, "c": 7.686, "beta": 107.3}, "sites": [["Ca", "4i", 0.3128, 0, 0.8279], ["Ca", "8j", 0.2429, 0.1852, 0.1736], ["As", "2a", 0, 0, 0], ["N", "4g", 0, 0.3334, 0], ["I", "2d", 0, 0.5, 0.5], ["I", "4h", 0, 0.1625, 0.5]], "relaxed_in": "r²SCAN+rVV10", "starting_structure": "a calculated one from the Alexandria database"}, "ground_state": {"method": "r²SCAN+rVV10", "program": "dft", "energy_above_hull_meV_per_atom": 34, "magnetic_order": "none"}, "notes_on_the_results": {"notes": ["Without the coupling, neither edge is a threefold level that lies clear of the other bands, so no split-off energy is given."]}, "run_times": {"this_property": ["r²SCAN single point, 2 runs (12 atoms): 14 s (32 k-points) and 51 s (160 k-points) on 4 vCPUs (Intel Xeon).", "r²SCAN single point with band energies (12 atoms, 32 k-points, bands at 76 k-points): 18 s on 16 vCPUs (Intel Xeon).", "r²SCAN single point with band energies (12 atoms, 32 k-points, bands at 36 k-points): 25 s on 4 vCPUs (Intel Xeon).", "r²SCAN+SOC single point with band energies (12 atoms, 32 k-points, with a search for the band edges over many further k-points): 24 s on 16 vCPUs (Intel Xeon).", "Together these used 17 vCPU-minutes."]}}